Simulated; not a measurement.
{"formula": "MgNiRuIn", "space_group": "F-43m", "property": "relaxed structure and formation energy", "method": {"name": "r²SCAN", "program": "dft", "known_error": "On alloys and other crystals with few anions or none in our tests, it missed measured formation enthalpies by 0.05 eV per atom and volumes by 1.5% on average. Its competing phases and elements may have used any of our builds. Put on one zero, their energies agreed within 0.13 meV per atom in nine of ten, but about one magnetic run in fifty ended in another state."}, "notes": ["A learned potential took the relaxation's first steps, and DFT finished it. No distortion of lower symmetry was looked for, except any that an order of spins or orbitals brings, so the crystal may be unstable against one.", "The hull is built from a list of measured and predicted phases of these elements, in the same method. Most of those were relaxed by a learned potential and then loosely by DFT, which in a few left the potential's cell as it was.", "In our tests the cohesive energies of 22 transition metals missed by 0.4 eV per atom on average, and a compound carries its elements' errors in proportion.", "The states at the Fermi level are averaged over about 0.1 eV.", "Our list of phases has no other structure of this formula, so none was compared."], "values": {"formation_energy_eV_per_atom": -0.093, "energy_above_hull_meV_per_atom": 79, "cohesive_energy_eV_per_atom": 3.86, "band_gap_eV": 0.0, "states_at_fermi_level_per_eV_per_atom": 0.44, "unenhanced_sommerfeld_coefficient_mJ_per_K2_per_mol_of_atoms": 1.03, "density_g_per_cm3": 8.26, "volume_Å3_per_atom": 15.02, "magnetic_order": "none", "dimensions_of_bonding": 3, "is_polar": false, "nearest_neighbours_Å": {"Mg–Ni": 2.69, "Mg–Ru": 2.69, "Ni–In": 2.69}, "neighbours": {"Mg": "4 Ni at 2.69 Å, 4 Ru at 2.69 Å and 6 In at 3.11 Å", "Ni": "4 Mg at 2.69 Å, 4 In at 2.69 Å and 6 Ru at 3.11 Å", "Ru": "4 Mg at 2.69 Å, 4 In at 2.69 Å and 6 Ni at 3.11 Å", "In": "4 Ni at 2.69 Å, 4 Ru at 2.69 Å and 6 Mg at 3.11 Å"}, "lowest_mixture_of_other_formulas": [{"formula": "MgNi2", "space_group": "P6_3/mmc", "share_of_atoms": 0.375, "formation_energy_eV_per_atom": -0.167, "structure_is_from": "the Materials Project"}, {"formula": "RuIn3", "space_group": "P4_2/mnm", "share_of_atoms": 0.333, "formation_energy_eV_per_atom": -0.243, "structure_is_from": "the Materials Project"}, {"formula": "Mg3Ru2", "space_group": "P4_132", "share_of_atoms": 0.208, "formation_energy_eV_per_atom": -0.138, "structure_is_from": "the Materials Project"}, {"formula": "Ru", "share_of_atoms": 0.083}], "energy_above_that_mixture_meV_per_atom": 79}, "structure": {"cell": {"a": 6.218}, "sites": [["Mg", "4a", 0, 0, 0], ["Ni", "4c", 0.25, 0.25, 0.25], ["Ru", "4d", 0.75, 0.75, 0.75], ["In", "4b", 0.5, 0.5, 0.5]], "relaxed_in": "r²SCAN", "before_relaxation": {"source": "a calculated one from the Open Quantum Materials Database", "space_group": "F-43m", "cell": {"a": 6.272}, "sites": [["Mg", "4a", 0, 0, 0], ["Ni", "4c", 0.25, 0.25, 0.25], ["Ru", "4d", 0.75, 0.75, 0.75], ["In", "4b", 0.5, 0.5, 0.5]]}}, "notes_on_the_results": {"notes": ["The formation energy is relative to hcp Mg, ferromagnetic fcc Ni, hcp Ru and tetragonal In.", "No lower state came from starting with parallel or opposed spins."]}, "run_times": {"relaxation_and_ground_state": ["The learned potential PET-OMat, first guess at the structure, which DFT may not use (4 atoms): 7 s on 4 vCPUs (AMD EPYC).", "r²SCAN single point, 7 runs: from 5 s (4 atoms, 8×8×8 k-mesh, light settings) to 14 s (8 atoms, 256 k-points, spin-polarised, light settings) on 4 vCPUs (AMD EPYC), summing to 62 s.", "r²SCAN relaxation, 2 runs (4 atoms): 9 s (9×9×9 k-mesh, 5 steps) and 15 s (15×15×15 k-mesh, 4 steps) on 4 vCPUs (AMD EPYC).", "r²SCAN single point with band energies (4 atoms, 9×9×9 k-mesh, bands at 132 k-points): 9 s on 4 vCPUs (AMD EPYC).", "Together these used 6.8 vCPU-minutes."]}}